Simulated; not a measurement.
{"formula": "Y6PdAl", "space_group": "I4/mmm", "property": "orbital make-up of the electronic states", "method": {"name": "r²SCAN, with Löwdin's projections of the states", "program": "our DFT code", "known_error": "In our tests on 61 crystals, our DFT code and VASP agreed within 0.05 eV on a centre and 1 point on a share nine times in ten, but another choice of orbitals often changes a share by 10 to 60% of itself, and typically moves a centre by 0.1 eV, or by 0.3 for an early metal's d and 0.7 for a metal's p."}, "notes": ["Our DFT code projects the states on free atoms' orbitals, made orthogonal by Löwdin's method, and our own script averages over energy, so counts and shares are approximate.", "A shell's centre is the mean energy of the middle 80% of its filled states, over all its element's atoms, and its marks are the means around their 10% and 90% points. Its count includes its share of the bonds, so a formally empty shell has one too.", "Energies are from the Fermi level, and states are counted down to −12 eV, or −17 for Y 4d and Al 3p. A shell may have gaps between its marks, so its centre is a mean and needn't be a level. Weight in a distant band can pull a mark far out, and the centre too.", "Densities of states are of both spins, and are converged to about 5%, except beside narrow peaks and in dips. Those at the Fermi level are averaged over about 0.1 eV, so beside a steep edge they take in its tail.", "The rest of the states lies in shells that aren't named, such as most elements' outer s, or in no orbital, as between the atoms. Most metals' empty p shells aren't projected on, so their neighbours' counts and shares take in part of that weight.", "The d shell of Y is wide enough to take in part of the neighbours' states, so its weight in the filled states and at the Fermi level can be too high.", "The remaining notes are on the crystal's structure and ground state.", "r²SCAN can give a metal moments that are too large, or that the real one lacks, and can choose the wrong order."], "caution": "The crystal's structure or ground state is in some doubt; see the notes after the results.", "values": {"filled_shells": {"Y 4d": {"electrons_per_atom": 2.0, "centre_eV": -1.24, "lower_mark_eV": -3.3, "upper_mark_eV": -0.2}, "Pd 4d": {"electrons_per_atom": 9.3, "centre_eV": -3.17, "lower_mark_eV": -3.5, "upper_mark_eV": -2.3}, "Al 3p": {"electrons_per_atom": 2.4, "centre_eV": -1.92, "lower_mark_eV": -3.7, "upper_mark_eV": -0.4}}, "states_at_the_fermi_level_per_eV_per_atom": 0.73, "mean_states_per_eV_per_atom_in_ranges_from_the_fermi_level": {"−1.5 to 0 eV": 0.9, "−0.3 to 0 eV": 0.95, "0 to 0.3 eV": 0.66, "0 to 1.5 eV": 1.1}, "shares_at_the_fermi_level_percent": {"Y 4d": 76, "Al 3p": 7, "Pd 4d": 6, "the rest": 12}, "states_at_the_fermi_level_per_eV_per_atom_of_its_element": {"Y 4d": 0.74, "Pd 4d": 0.32, "Al 3p": 0.4}}, "structure": {"cell": {"a": 5.045, "c": 17.828}, "sites": [["Y", "4e", 0, 0, 0.2561], ["Y", "8g", 0, 0.5, 0.1001], ["Pd", "2a", 0, 0, 0], ["Al", "2b", 0, 0, 0.5]], "relaxed_in": "r²SCAN", "starting_structure": "a calculated one from the Alexandria database"}, "ground_state": {"method": "r²SCAN", "program": "our DFT code", "energy_above_hull_meV_per_atom": 98, "magnetic_order": "antiferromagnetic"}, "notes_on_the_results": {"notes": ["Within 1.5 eV of the Fermi level the density of states, per eV and atom and averaged over about 0.1 eV, is highest (1.40) at +1.45 eV. Within 1.5 eV of the Fermi level it is lowest (0.64) at +0.20 eV.", "The remaining notes are on the crystal's structure and ground state.", "In its magnetic order, a distortion strains the crystal by up to 0.6%, which is averaged out in the structure that is given."]}, "run_times": {"this_property": ["Our DFT code, r²SCAN single point with density of states, 2 runs (16 atoms, 180 k-points, 900-point k-mesh for the density of states, spin-polarised): 2.6 to 5.1 min each on 16 vCPUs (AMD EPYC)."]}}